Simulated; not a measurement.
{"formula": "SrMnPtO6", "space_group": "P312", "property": "electric field gradients and quadrupole couplings", "method": {"name": "r²SCAN", "program": "dft", "known_error": "In our tests on 74 crystals, none a known magnet or with a U, 83 quadrupole couplings lay typically 10% from the measured ones, but small ones can be far off, and in four salts with nearly degenerate d orbitals Fe's Mössbauer splittings were mostly 1.6 to 3 times too large."}, "notes": ["The gradients are for atoms at rest. Vzz is the tensor's principal value of largest size. A coupling is the size of eQVzz/h, for the isotope's tabulated quadrupole moment Q (Stone, IAEA, INDC(NDS)-0833, 2021).", "Spin–orbit coupling is left out, which can move the gradients at and beside Pt. In our tests it moved some heavy elements' by next to nothing, and Bi's in Bi₂Se₃ by over half.", "The gradients are those of the magnetic state, whose order, uneven filling of the orbitals or slight distortion can give a site a gradient or an asymmetry that the structure's symmetry forbids. Where it makes a site's atoms differ, the largest is given. An NQR line leaves out the hyperfine field of that order, which would split it.", "The remaining notes are on the crystal's structure and ground state.", "With spin–orbit coupling a gap in r²SCAN is usually too narrow, so it needn't be nearer the real one than the gap without.", "The magnetic orders were compared without spin–orbit coupling, which is strong on Pt, and can change which is lowest.", "r²SCAN can choose the wrong magnetic order, or give one to a crystal that really has none."], "caution": "The crystal's structure or ground state is in some doubt; see the notes after the results.", "structure": {"cell": {"a": 5.086, "c": 5.348}, "sites": [["Sr", "1a", 0, 0, 0], ["Mn", "1d", "1/3", "2/3", 0.5], ["Pt", "1f", "2/3", "1/3", 0.5], ["O", "6l", 0.0113, 0.3863, 0.6979]], "relaxed_in": "r²SCAN", "starting_structure": "a calculated one from the Alexandria database"}, "values": {"sites": {"Sr": {"Vzz_1e21_V_per_m2": -3.43, "asymmetry": 0.0, "isotope": "87Sr", "quadrupole_coupling_size_MHz": 25.3, "highest_NQR_line_MHz": 4.22}, "Mn": {"Vzz_1e21_V_per_m2": 0.67, "asymmetry": 0.0, "Vzz_axis": "along c", "isotope": "55Mn", "quadrupole_coupling_size_MHz": 5.31, "highest_NQR_line_MHz": 1.59}, "Pt": {"Vzz_1e21_V_per_m2": null}, "O": {"Vzz_1e21_V_per_m2": 8.1, "asymmetry": 0.75, "isotope": "17O", "quadrupole_coupling_size_MHz": 5.02, "highest_NQR_line_MHz": 1.38}}}, "ground_state": {"method": "r²SCAN", "program": "dft", "energy_above_hull_meV_per_atom": 74, "magnetic_order": "antiferromagnetic"}, "notes_on_the_results": {"notes": ["In 10²¹ V/m², Vzz comes out as −18.3 (asymmetry 0.00) at Pt. That isn't given as a value, since it's what is left of large parts that cancel, on which our codes have disagreed.", "By Löwdin's projections, Mn's d orbitals hold 5.01 electrons, and dxy + dx²−y² − (dxz + dyz)/2 − dz² is +0.04, with z along the axis of Vzz. These counts move charge from anions to cations, so they compare only between sites with like neighbours, and to about 0.03 electron. A positive imbalance makes Vzz more positive, but uneven p orbitals, which aren't counted, often outweigh it.", "The remaining notes are on the crystal's structure and ground state.", "Against the structure on which the magnetic orders were first compared, the lowest one's relaxation strains the crystal by up to 1.9% and shifts atoms by up to 0.08 Å.", "Without a U, the gap in r²SCAN of a compound with moments on an open d shell can be several times too narrow."]}, "run_times": {"this_property": ["r²SCAN single point with electric field gradients (18 atoms, 500 k-points, spin-polarised): 32 s on 16 vCPUs (AMD EPYC).", "r²SCAN single point (18 atoms, 500 k-points, spin-polarised): 39 s on 16 vCPUs (AMD EPYC).", "Together these used 19 vCPU-minutes."]}}